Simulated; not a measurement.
{"formula": "KCeBr3", "space_group": "C2/m", "property": "orbital make-up of the electronic states", "method": {"name": "r²SCAN+U (U = 1 eV on Ce), with Löwdin's projections of the states", "program": "dft", "known_error": "We haven't tested it with a U on an f shell, and without a U another choice of orbitals often changes a share by 10 to 60% of itself, and typically moves a centre by 0.1 eV, or by 0.3 for an early metal's d and 0.7 for a metal's p."}, "notes": ["The DFT code projects the states on free atoms' orbitals, made orthogonal by Löwdin's method, and our own script averages over energy, so counts and shares are approximate.", "A shell's centre is the mean energy of the middle 80% of its filled states, over all its element's atoms, and its marks are the means around their 10% and 90% points. Its count includes its share of the bonds, so a formally empty shell has one too.", "Energies are from the valence-band top, and states are counted down to −12 eV, or −17 for K 3p, Ce 5d and Br 4p. A shell may have gaps between its marks, so its centre is a mean and needn't be a level. Weight in a distant band can pull a mark far out, and the centre too.", "The U lowers the filled states of the shell that it acts on and raises the empty ones, so these figures depend on its size.", "The shares of the highest filled and the lowest empty state are means over any states that are degenerate with them. Those within 0.3 eV can differ, since a flatter band nearby can outweigh that state.", "The rest of the states lies in shells that aren't named, such as most elements' outer s, or in no orbital, as between the atoms. Most metals' empty p shells aren't projected on, so their neighbours' counts and shares take in part of that weight.", "The d shell of Ce is wide enough to take in part of the neighbours' states, so its weight in the filled states can be too high.", "These states are calculated without spin–orbit coupling, which would split Br 4p and Ce 4f.", "The remaining notes are on the crystal's structure and ground state.", "In our tests on UO₂, CeO₂ and CeF₃, the gap in r²SCAN+U was about 1 to 3 eV too narrow (against the measured gaps in Chen and Kaltsoyannis, J. Phys. Chem. C 126, 11426, 2022; Lukens et al., Chemical Science, 2023; and Itoh et al., Journal of Luminescence, 2009).", "r²SCAN+U can choose the wrong magnetic order, or give one to a crystal that really has none."], "caution": "The crystal's structure or ground state is in some doubt; see the notes after the results.", "values": {"filled_shells": {"K 3p": {"electrons_per_atom": 6.0, "centre_eV": -15.26, "lower_mark_eV": -15.5, "upper_mark_eV": -15.2}, "Ce 5d": {"electrons_per_atom": 1.8, "centre_eV": null, "lower_mark_eV": null, "upper_mark_eV": -0.2}, "Ce 4f": {"electrons_per_atom": 1.2, "centre_eV": -1.22, "lower_mark_eV": -2.3, "upper_mark_eV": -0.5}, "Br 4p": {"electrons_per_atom": 5.5, "centre_eV": -4.39, "lower_mark_eV": -5.2, "upper_mark_eV": -3.6}}, "shares_within_0.3_eV_of_the_valence_band_top_percent": {"Ce 5d": 63, "Ce 4f": 19, "Br 4p": 10, "the rest": 8}, "shares_within_0.3_eV_of_the_conduction_band_bottom_percent": {"Ce 4f": 84, "Ce 5d": 13, "Br 4p": 2, "the rest": 1}, "shares_of_the_highest_filled_state_percent": {"Ce 5d": 58, "Ce 4f": 17, "Br 4p": 15, "the rest": 10}, "shares_of_the_lowest_empty_state_percent": {"Ce 5d": 87, "Br 4p": 6, "Ce 4f": 1, "the rest": 6}, "other_spins_edge_below_the_valence_band_top_eV": 3.27, "other_spins_edge_above_the_conduction_band_bottom_eV": 0.03, "top_and_bottom_have_opposite_spins": true}, "structure": {"cell": {"a": 15.531, "b": 4.131, "c": 11.614, "beta": 107.06}, "sites": [["K", "4i", 0.0532, 0, 0.3701], ["Ce", "4i", 0.2607, 0, 0.1394], ["Br", "4i", 0.1049, 0, 0.9029], ["Br", "4i", 0.3487, 0, 0.7716], ["Br", "4i", 0.3862, 0, 0.3906]], "relaxed_in": "r²SCAN+U (U = 1 eV on Ce)", "starting_structure": "a calculated one from the Alexandria database"}, "ground_state": {"method": "r²SCAN+U", "program": "dft", "energy_above_hull_meV_per_atom": 31, "magnetic_order": "ferromagnetic", "kind_of_order_is_decided_in_this_method": false}, "notes_on_the_results": {"notes": ["Part of Ce 5d lies far down, among the s bands, which pull its lower mark down to −10.6 eV, and can pull its centre too, which comes out at −3.25 eV, so neither is given as a value.", "The highest energy at which K 3p holds most of the states is −15.15 eV, and the next band begins 9.45 eV above that.", "The remaining notes are on the crystal's structure and ground state.", "The lowest calculated mixture of competing phases rests on the fitted energy of Ce, with which that metal's compounds are usually off by 0.1 eV for each of its atoms, and seldom by over 0.3. Alloys and other metal-rich compounds of Ce are left out in r²SCAN+U, and one of them might lower the mixture.", "The magnetic order is undecided, since the lowest states are too close to rank with confidence.", "The gap depends on the order: in r²SCAN+U and on the same k-points, another state, with opposed spins and no net moment, has a gap that is 0.09 eV wider.", "The electrons with a U may settle in several states, and this is the lowest that a search found in this cell."]}, "run_times": {"this_property": ["r²SCAN+U single point with density of states (10 atoms, 192 k-points, 980-point k-mesh for the density of states, spin-polarised): 1.9 min on 16 vCPUs (AMD EPYC)."]}}